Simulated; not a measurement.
{"reaction": "Sr(iPr-amd)2 → Sr(iPr-amd) + iPr-amd", "what": "Loss of iPr-amd from bis(N,N'-diisopropylacetamidinato)strontium as a radical, in the gas", "ligands": {"iPr-amd": "N,N'-diisopropylacetamidinato"}, "about": "Each species is calculated as one uncharged molecule in vacuum, in its lowest form found, whatever its form in a real solid, liquid or vapour. Molecules are chosen to fill series, and some have never been made.", "series": ["Loss of iPr-amd from M(iPr-amd)2 as a radical, in the gas", "Loss of X from SrX2 as a radical, in the gas"], "method": {"program": "The DFT code, in Gaussian basis sets, with all electrons and scalar relativity (X2C).", "structures": "Shapes, conformers and spins were searched with the learned potential OrbMol-v2. The lowest few of each spin were then relaxed in PBE0-D3(BJ), which also gave the harmonic vibrations. That used x2c-TZVPPall on C and H, and the energies' basis on other atoms.", "energies": "Single points on those structures, each with a search for lower electronic states, in x2c-TZVPPall (quadruple zeta from K on) with added diffuse functions, and with no counterpoise correction. Open shells are unrestricted, and so is a singlet where that lowers it. Each species has the spin that is lowest in ωB97M-V, which is the main method. ωB97M(2) is a double hybrid.", "thermal_terms": "An ideal gas at 1 bar, of rigid rotors with PBE0-D3(BJ)'s unscaled harmonic vibrations. The entropy of modes under about 100 cm⁻¹ is damped by Grimme's formula. Only one conformer counts, so entropies and free energies of floppy molecules are rough. All the methods share these terms, and the spin–orbit shift.", "charges_and_bond_orders": "Intrinsic charges and spin populations come from the DFT code's own form of intrinsic atomic orbitals, and bond orders are Wiberg–Mayer indices in similar orbitals.", "spin_orbit_coupling": "Its shift is that of self-consistent two-component PBE0, in a triple-zeta basis with spin–orbit core potentials on heavy atoms. A light degenerate radical has its first-order lowering instead, and a free F, Cl or Br atom has its hydride's shift plus that lowering (an atom's from the DFT code's built-in PBE atom)."}, "check_against_measurements": "This reaction counts as unchecked, as the check had too few cases like it. On 36 measured main-group bond enthalpies (nearly all to H, halogens or alkyls, and none of them to Ga or In), ωB97M-V is off by a mean of 10 kJ/mol (3.1%), and passes the marks that were set beforehand.", "check_of_the_search": "Of 139 random reactions that were searched again, with 2.5 times the effort and other random starts, 0 of 263 species and 2 of 32 saddles came out over 4 kJ/mol lower. The largest fall in a barrier was 41 kJ/mol (13%). The reaction enthalpies moved by a mean of 0.1 kJ/mol (0.04%). That leaves out 1 whose repeat hadn't ended.", "products_less_reactants": {"enthalpy_at_298_K_kJ_per_mol": {"ωB97M-V": 409.8, "PBE0-D3(BJ)": 386.3, "r²SCAN-D4": 378.0, "ωB97M(2)": 399.3}, "agreement": "The 4 values agree on its sign. They span 32 kJ/mol, or 8% of ωB97M-V's.", "its_parts_kJ_per_mol": {"ωB97M-V electronic energy": 416.4, "spin–orbit shift": 0.0, "PBE0-D3(BJ) zero-point energy": -4.9, "heating to 298 K": -1.6}, "PBE0-D3(BJ)_entropy_at_298_K_J_per_mol_K": 201, "ωB97M-V_Gibbs_energy_at_1_bar_kJ_per_mol": {"298 K": 350, "500 K": 306, "700 K": 263}, "D3(BJ)_dispersion's_part_of_PBE0's_value_kJ_per_mol": 17.0}, "the_broken_bond_in_PBE0-D3(BJ)": {"ligand": "iPr-amd", "binds": "by 2 of its 2 possible donor atoms", "distances_Å": {"Sr–N": [2.482, 2.483]}, "sum_of_those_bonds'_orders": 0.35, "ligand's_intrinsic_charge_e": -0.89, "ligand's_Bader_charge_e": -0.81, "electronic_energy_to_part_the_unrelaxed_fragments_kJ_per_mol": 420, "their_relaxation_afterwards_kJ_per_mol": {"the rest": -2, "the ligand": -27}}, "ceilings_on_the_rate": {"method": "A rough ceiling, as no path was searched: the equilibrium constant, times the rate at which the two products would rejoin if every collision of hard spheres 5 Å across did so, and at most kT/h. A barrier to rejoining, a change of spin or the need to line up makes the real rate lower, perhaps by powers of ten. It's the forward rate alone, in the high-pressure limit, so a small molecule at a reactor's pressure can be far slower, and a surface far faster. The rates aren't checked against measurements, and an error of 10 kJ/mol changes one 8-fold at 300 °C. The methods share their entropies, whose error can be tenfold too, and isn't in the spread.", "200 °C": {"log10_of_the_rate_per_s": {"ωB97M-V": -24.8, "PBE0-D3(BJ)": -22.2, "r²SCAN-D4": -21.3, "ωB97M(2)": -23.7}, "spread_across_methods_in_powers_of_ten": 3.5, "in_ωB97M-V": {"set_by": "the products' parting", "ΔH_kJ_per_mol": 407, "log10_of_the_prefactor_of_exp(−ΔH/RT)_per_s": 20.1}}, "300 °C": {"log10_of_the_rate_per_s": {"ωB97M-V": -16.9, "PBE0-D3(BJ)": -14.7, "r²SCAN-D4": -14.0, "ωB97M(2)": -15.9}, "spread_across_methods_in_powers_of_ten": 2.9, "in_ωB97M-V": {"set_by": "the products' parting", "ΔH_kJ_per_mol": 406, "log10_of_the_prefactor_of_exp(−ΔH/RT)_per_s": 20.1}}, "400 °C": {"log10_of_the_rate_per_s": {"ωB97M-V": -11.3, "PBE0-D3(BJ)": -9.5, "r²SCAN-D4": -8.8, "ωB97M(2)": -10.5}, "spread_across_methods_in_powers_of_ten": 2.5, "in_ωB97M-V": {"set_by": "the products' parting", "ΔH_kJ_per_mol": 405, "log10_of_the_prefactor_of_exp(−ΔH/RT)_per_s": 20.1}}}, "species": [{"species": "Sr(iPr-amd)2", "name": "bis(N,N'-diisopropylacetamidinato)strontium", "formula": "C16H34N4Sr", "spin": "singlet", "starts_relaxed": {"by the learned potential": 48, "by DFT, until clearly higher": 2}, "in_PBE0-D3(BJ)": {"bonds_to_the_centre": [{"ligand": "iPr-amd", "count": 2, "binds": "by 2 of its 2 possible donor atoms", "distances_Å": {"Sr–N": [2.482, 2.483]}, "sum_of_those_bonds'_orders": 0.35, "ligand's_intrinsic_charge_e": -0.89}], "angles_degrees": {"N–Sr–N": [54, 141, 142, 143]}, "centre's_charge_e": {"intrinsic": 1.78, "Bader": 1.63}, "dipole_moment_D": 0.02, "highest_filled_level_eV": -5.23, "orbital_gap_eV": 4.73, "zero_point_energy_kJ_per_mol": 1276.1, "entropy_at_298_K_J_per_mol_K": 769, "strongest_harmonic_infrared_bands_[cm⁻¹,km/mol]": [[1457, 183], [1556, 1486], [3033, 234], [3109, 307], [3123, 287]], "atoms_Å": "Sr 0.000 0.000 0.000; C -2.384 2.251 2.210; C -1.519 3.142 1.331; C -2.386 3.869 0.306; N -0.512 2.324 0.704; C 0.613 2.826 0.206; C 0.951 4.296 0.302; N 1.441 1.982 -0.400; C 2.707 2.419 -0.933; C 3.035 1.587 -2.164; C 3.822 2.289 0.101; H -2.883 1.490 1.602; H -3.157 2.826 2.724; H -1.776 1.743 2.961; H -1.070 3.898 1.992; H -3.161 4.467 0.791; H -1.787 4.530 -0.322; H -2.873 3.140 -0.348; H 0.898 4.755 -0.688; H 0.272 4.834 0.957; H 1.967 4.438 0.668; H 2.667 3.469 -1.256; H 3.989 1.884 -2.605; H 3.107 0.528 -1.896; H 2.256 1.693 -2.921; H 3.918 1.245 0.411; H 4.784 2.616 -0.301; H 3.605 2.880 0.993; C -1.691 -1.297 -3.333; C -1.841 -2.351 -2.246; C -3.311 -2.506 -1.865; N -1.029 -1.961 -1.121; C -0.630 -2.823 -0.192; C -0.953 -4.297 -0.269; N 0.066 -2.338 0.831; C 0.582 -3.197 1.867; C 1.991 -3.683 1.538; C 0.587 -2.432 3.183; H -2.275 -1.552 -4.220; H -2.043 -0.326 -2.971; H -0.645 -1.194 -3.628; H -1.500 -3.303 -2.679; H -3.443 -3.273 -1.100; H -3.689 -1.564 -1.460; H -3.922 -2.778 -2.730; H -0.062 -4.900 -0.101; H -1.673 -4.561 0.510; H -1.381 -4.577 -1.227; H -0.054 -4.081 2.012; H 2.387 -4.331 2.324; H 2.662 -2.826 1.431; H 2.009 -4.235 0.596; H 1.225 -1.546 3.102; H -0.421 -2.102 3.441; H 0.971 -3.045 4.001"}}, {"species": "Sr(iPr-amd)", "name": "(N,N'-diisopropylacetamidinato)strontium", "formula": "C8H17N2Sr", "spin": "doublet", "⟨S²⟩_in_ωB97M-V": 0.751, "starts_relaxed": {"by the learned potential": 32, "by DFT, until clearly higher": 2}, "in_PBE0-D3(BJ)": {"bonds_to_the_centre": [{"ligand": "iPr-amd", "count": 1, "binds": "by 2 of its 2 possible donor atoms", "distances_Å": {"Sr–N": [2.428, 2.43]}, "sum_of_those_bonds'_orders": 0.38, "ligand's_intrinsic_charge_e": -0.94}], "angles_degrees": {"N–Sr–N": [55]}, "centre's_charge_e": {"intrinsic": 0.93, "Bader": 0.82}, "centre's_intrinsic_spin_population": 0.92, "dipole_moment_D": 2.2, "highest_filled_level_eV": -3.18, "orbital_gap_eV": 1.89, "zero_point_energy_kJ_per_mol": 638.4, "entropy_at_298_K_J_per_mol_K": 502, "strongest_harmonic_infrared_bands_[cm⁻¹,km/mol]": [[1504, 81], [1550, 362], [3035, 82], [3114, 135], [3126, 112]], "atoms_Å": "Sr 0.000 0.000 0.000; C 1.727 3.466 -2.276; C 2.041 2.940 -0.879; C 1.252 3.715 0.166; N 1.726 1.538 -0.747; C 2.512 0.576 -1.218; C 3.834 0.859 -1.887; N 2.068 -0.668 -1.082; C 2.849 -1.805 -1.507; C 3.743 -2.317 -0.381; C 1.908 -2.905 -1.974; H 2.299 2.936 -3.038; H 0.666 3.323 -2.495; H 1.953 4.532 -2.359; H 3.105 3.125 -0.675; H 1.487 3.359 1.171; H 0.177 3.588 0.002; H 1.472 4.783 0.117; H 3.765 0.631 -2.953; H 4.621 0.230 -1.472; H 4.133 1.898 -1.785; H 3.491 -1.544 -2.358; H 4.337 -3.176 -0.704; H 3.129 -2.625 0.469; H 4.426 -1.540 -0.031; H 2.461 -3.785 -2.309; H 1.282 -2.556 -2.797; H 1.252 -3.216 -1.155"}}, {"species": "iPr-amd", "name": "the neutral radical of the N,N'-diisopropylacetamidinato ligand", "formula": "C8H17N2", "smiles": "CC([N]C(C)C)=NC(C)C", "spin": "doublet", "⟨S²⟩_in_ωB97M-V": 0.785}], "run_times": ["search over shapes, conformers and spins, with the learned potential OrbMol-v2, 3 runs (27 to 55 atoms): 90 to 731 s each on 4 vCPUs (AMD EPYC, Intel Xeon).", "PBE0-D3(BJ) relaxations and vibrations, in the DFT code (55 atoms): 1,264 s on 32 vCPUs (Intel Xeon).", "single points in four functionals, with PBE0's charges and bond orders, in the DFT code (55 atoms): 386 s on 32 vCPUs (Intel Xeon).", "PBE0-D3(BJ) relaxations and vibrations, in the DFT code (28 atoms): 655 s on 16 vCPUs (AMD EPYC).", "single points in four functionals, with PBE0's charges and bond orders, in the DFT code (28 atoms): 518 s on 16 vCPUs (AMD EPYC).", "PBE0-D3(BJ) relaxations and vibrations, in the DFT code (27 atoms): 157 s on 8 vCPUs (AMD EPYC).", "single points in four functionals, with PBE0's charges and bond orders, in the DFT code (27 atoms): 99 s on 8 vCPUs (AMD EPYC).", "PBE0 single points without and with spin–orbit coupling, in the DFT code (55 atoms): 77 s on 16 vCPUs (Intel Xeon).", "PBE0 single points without and with spin–orbit coupling, in the DFT code, 2 runs (27 to 28 atoms): 185 to 325 s each on 8 vCPUs (AMD EPYC).", "PBE0-D3(BJ) single points of the two unrelaxed fragments, in the DFT code (28 atoms): 45 s on 16 vCPUs (AMD EPYC)."]}